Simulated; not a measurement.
{"formula": "HgZn2NpO6", "space_group": "P-1", "property": "Bader charges", "method": {"name": "r²SCAN, with Bader's analysis of the density", "program": "our DFT code", "known_error": "In our tests on over 100 crystals, our DFT code's and VASP's mean charges of an element differed by 0.01 e in the median, and by about 0.3 e at most, in perchlorates, where our DFT code's match a calculation with all the electrons."}, "notes": ["Sites are numbered by element in the order of the structure's list, and are given only where an element's atoms differ by 0.05 e or more.", "A Bader charge is not an oxidation state: in a salt it's usually smaller, and in an alloy it also counts how the atoms share the space.", "Our own script averages the atoms' charges, and gives any maximum of the density on a bond between two like atoms of a non-metal or metalloid to those atoms.", "The values leave out spin–orbit coupling.", "The remaining notes are on the crystal's structure and ground state.", "A partly filled 5f shell has several states in r²SCAN, and a calculation can end in one that is up to 0.1 eV per atom above the lowest, with another gap and another ranking of the magnetic orders.", "The ground state's moments on neptunium are the spins alone, without the orbital moments that spin–orbit coupling brings. The real moments on neptunium, and their order, may be quite different, or they may vanish.", "r²SCAN puts the filled 5f levels of neptunium too high and the empty ones too low, so the real gap may be much wider than r²SCAN's, as it was by 1.5 to 2 eV in our tests of three dioxides.", "With spin–orbit coupling a gap in r²SCAN is usually too narrow, so it needn't be nearer the real one than the gap without.", "r²SCAN can choose the wrong magnetic order, or give one to a crystal that really has none."], "structure": {"cell": {"a": 5.533, "b": 5.758, "c": 5.817, "alpha": 118.57, "beta": 97.33, "gamma": 108.33}, "sites": [["Hg", "1a", 0, 0, 0], ["Zn", "2i", 0.1691, 0.4958, 0.7159], ["Np", "1f", 0.5, 0, 0.5], ["O", "2i", 0.2268, 0.6349, 0.4661], ["O", "2i", 0.2384, 0.8304, 0.078], ["O", "2i", 0.3016, 0.2182, 0.6774]], "relaxed_in": "r²SCAN", "starting_structure": "a calculated one from the Alexandria database"}, "values": {"mean_charges_e": {"Hg": 1.02, "Zn": 1.36, "Np": 2.86, "O": -1.1}, "charges_of_unlike_sites_e": {"O1": -1.15, "O2": -1.09, "O3": -1.06}, "mean_basin_volumes_Å3": {"Hg": 23.1, "Zn": 10.9, "Np": 14.2, "O": 14.4}}, "ground_state": {"method": "r²SCAN", "program": "our DFT code", "energy_above_hull_meV_per_atom": 24, "magnetic_order": "antiferromagnetic"}, "run_times": {"this_property": ["Our DFT code, r²SCAN single point with Bader charges (20 atoms, 147 k-points, spin-polarised): 99 s on 16 vCPUs (Intel Xeon)."]}}